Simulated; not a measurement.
{"formula": "Cs2Rb2OCl2", "space_group": "I4/mmm", "property": "Bader charges", "method": {"name": "r²SCAN+rVV10, with Bader's analysis of the density", "program": "our DFT code", "known_error": "In our tests on over 100 crystals, our DFT code's and VASP's mean charges of an element differed by 0.01 e in the median, and by about 0.3 e at most, in perchlorates, where our DFT code's match a calculation with all the electrons."}, "notes": ["A Bader charge is not an oxidation state: in a salt it's usually smaller, and in an alloy it also counts how the atoms share the space.", "Our own script averages the atoms' charges, and gives any maximum of the density on a bond between two like atoms of a non-metal or metalloid to those atoms.", "The remaining notes are on the crystal's structure and ground state.", "The gap in r²SCAN+rVV10 is typically 20 to 30% too narrow, by our tests."], "values": {"mean_charges_e": {"Cs": 0.81, "Rb": 0.8, "O": -1.48, "Cl": -0.87}, "mean_basin_volumes_Å3": {"Cs": 41.2, "Rb": 26.4, "O": 18.0, "Cl": 40.8}}, "structure": {"cell": {"a": 5.366, "c": 17.132}, "sites": [["Cs", "4e", 0, 0, 0.1591], ["Rb", "4c", 0, 0.5, 0], ["O", "2a", 0, 0, 0], ["Cl", "4e", 0, 0, 0.3693]], "relaxed_in": "r²SCAN+rVV10", "starting_structure": "a calculated one, made by putting other elements into a structure from the Materials Project or the Crystallography Open Database and relaxing it with the learned potential PET-OMat"}, "ground_state": {"method": "r²SCAN+rVV10", "program": "our DFT code", "energy_above_hull_meV_per_atom": 28, "magnetic_order": "none"}, "notes_on_the_results": {"notes": ["The basins leave out 5% of the cell, where the density is under 0.001 electrons per bohr³.", "The remaining notes are on the crystal's structure and ground state.", "Another structure of this formula, one from our own calculations in space group Pbam, lies 19 meV per atom below the crystal."]}, "run_times": {"this_property": ["Our DFT code, r²SCAN+rVV10 single point with Bader charges (7 atoms, 147 k-points): 16 s on 4 vCPUs (Intel Xeon)."]}}